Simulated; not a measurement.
{"material": "amorphous SiO₂/largely crystalline HfO₂ with an oxide layer of 75% Na and 25% Sn", "family": "dipole layers between amorphous silica and largely crystalline hafnia", "design": {"dopant": "Sn", "codopant": "Na", "share": 75}, "added_cations_1e14_per_cm2": {"Na": 5.44, "Sn": 1.81}, "method": "Learned potentials made this structure. NEP89 quenched the two films, and PET-MAD relaxed them, and then, with every mass set to 25 u, melted the middle of the stack at 5000 K, held it at 3200 K for 4.5 ps, cooled it to 1400 K in 9 ps and then to 100 K, and relaxed it. r²SCAN at 500 eV (PAW, Γ point, dipole correction) then relaxed it for up to 12 steps, towards 0.12 eV/Å. Atoms tagged 0 stayed where the potentials put them, and those tagged 2 moved as one body. The undoped stacks' and crystalline oxides' values were calculated beforehand in the DFT code, with the same PAW files. A threshold shift is the vacuum step of a blank, which is the same stack with a layer of HfO₂, less this stack's.", "check_against_measurements": "This method missed its check: for six elements, differences between mean shifts were 0.32 V off, where 0.25 was allowed and predicting no change gives 0.44. That supports a large change's direction, and not its size. The other quantities are unchecked. No measured shift was compared for Na. No measured shift was compared for Sn.", "limits": "There is no silicon channel, gate metal or fixed charge, and the layer was put at the interface by hand. The potentials have no explicit long-range electrostatics. PET-MAD's energies favour large dipoles more than r²SCAN's do, so it probably exaggerates differences between layers. The slab's free faces can set its gap. The melt's height is fixed by an assumed volume for each oxide, which the added thickness mostly repeats.", "note": "This is one small glass. Its step scatters from glass to glass by 0.6 to 1.2 V, depending on the layer, so only the mean of many is a prediction. A state's shares are as the DFT code divides it among the atoms, and another division would give other shares.", "zero_of_the_shifts": "The blank only adds HfO₂ to HfO₂, which should shift nothing, yet its vacuum step lies 0.26 ± 0.05 V from that of the stack with no layer, for an unknown cause. So the zero of these shifts is unsure by about that much, and those from the blank were mostly more negative than the measured ones.", "threshold_shift_of_all_cells_V": {"mean": -1.238, "standard_error": 0.077, "cells": 121, "mean_from_the_stack_with_no_layer": -0.966}, "r2SCAN": {"vacuum_step_hafnia_less_silica_eV": -0.109, "slab_gap_eV": 3.563, "highest_filled_state_shares": {"O": 0.95, "Si": 0.0, "Hf": 0.05, "Na": 0.0, "Sn": 0.0}, "lowest_empty_state_shares": {"O": 0.59, "Si": 0.02, "Hf": 0.1, "Na": 0.1, "Sn": 0.19}, "threshold_shift_V": -1.036, "largest_force_left_eV_per_angstrom": 0.152, "dopants": {"Na": {"effective_coordination_number": 3.48, "oxygen_bond_angstrom": 2.35, "share_of_its_oxygens_on_Si": 0.53, "share_of_its_oxygens_on_Hf": 0.65}, "Sn": {"effective_coordination_number": 5.2, "oxygen_bond_angstrom": 2.04, "share_of_its_oxygens_on_Si": 0.11, "share_of_its_oxygens_on_Hf": 0.78}}, "Si_O_Si_bridges": 44, "oxygens_on_one_Si": 8, "O_O_bonds": 0}, "structure_from_the_learned_potentials": {"cell_angstrom": [10.5, 10.5, 29.0], "elements": "O O O O O O O O O Si O O Si Si O Si Si Si O O O O O O O Si O O O O O Si O O O O O O O O O O Si Si Si O Si O O O Si O O O Si Si O O Si Si Si O Si O Si Si O O Si O Si Si O Hf O O Hf Hf Hf O O Hf Hf O O O O Hf O O O O Hf Hf Hf Hf Hf O O O O Hf Hf O O O Hf O Hf O O O Hf Hf O O Hf O O Hf O Hf O O O Hf Hf O O O O O O Hf O O O O O O O O O O Na Sn Na O Sn Na Na O Na O O O O O Na", "tags": "011011101101010001010010001001110010000111001101111111010001000001001111211122121221111211221111112221122222122211212222221212211111221222121111111111111111111", "positions_angstrom": [[2.528, 2.356, 8.041], [2.611, 8.691, 10.908], [0.917, 1.604, 12.993], [9.384, 2.866, 5.768], [3.161, 2.508, 12.278], [0.839, 4.051, 12.105], [10.439, 0.193, 14.895], [5.701, 1.542, 8.426], [5.458, 2.252, 11.064], [1.589, 7.645, 10.204], [9.777, 0.232, 6.038], [1.566, 6.162, 10.796], [1.121, 2.605, 8.815], [0.771, 1.557, 14.63], [4.651, 5.591, 5.498], [5.046, 5.304, 8.653], [5.757, 1.38, 6.814], [10.397, 9.894, 9.746], [10.267, 6.33, 7.854], [8.475, 1.799, 12.682], [6.161, 8.542, 8.156], [0.676, 4.146, 8.658], [4.874, 0.24, 12.571], [8.3, 8.687, 6.486], [2.06, 7.514, 8.639], [2.782, 2.344, 6.422], [3.442, 0.726, 10.479], [6.246, 7.569, 5.713], [6.214, 5.723, 7.621], [0.134, 8.409, 10.444], [1.404, 10.291, 9.248], [0.276, 5.391, 11.397], [2.756, 3.814, 5.735], [6.211, 10.37, 6.339], [7.78, 2.266, 10.023], [10.495, 1.789, 7.974], [9.468, 9.701, 8.492], [2.093, 6.323, 6.329], [4.251, 1.66, 6.2], [3.927, 9.285, 8.789], [1.245, 2.248, 10.379], [5.482, 8.705, 10.833], [6.706, 8.83, 6.659], [8.045, 3.649, 6.355], [2.877, 9.909, 9.824], [5.392, 3.199, 16.011], [3.29, 5.213, 6.317], [9.696, 0.402, 10.788], [10.491, 8.377, 16.594], [4.757, 6.675, 9.492], [4.241, 1.437, 11.668], [5.728, 4.061, 9.416], [7.181, 0.02, 11.155], [10.236, 6.3, 12.613], [1.117, 7.121, 7.368], [8.272, 1.221, 11.236], [1.428, 1.684, 5.774], [7.371, 4.934, 5.526], [9.78, 4.975, 8.62], [1.567, 2.622, 11.914], [6.162, 5.963, 6.016], [6.855, 2.518, 6.378], [9.676, 9.382, 6.922], [8.59, 4.231, 7.795], [10.389, 1.69, 6.342], [5.105, 8.274, 9.325], [3.717, 4.89, 7.847], [0.492, 8.458, 6.676], [6.073, 9.695, 11.995], [9.585, 5.24, 10.256], [6.199, 2.52, 9.656], [0.283, 6.974, 14.042], [3.392, 9.009, 23.502], [1.631, 6.351, 19.437], [10.39, 0.32, 19.763], [3.222, 7.589, 19.047], [1.643, 2.608, 23.071], [1.643, 7.858, 23.069], [0.58, 4.05, 16.846], [6.894, 6.568, 23.438], [3.312, 2.186, 18.254], [3.392, 5.194, 21.971], [5.143, 7.857, 23.07], [1.146, 5.913, 14.918], [7.021, 5.944, 17.518], [9.322, 7.41, 14.556], [6.676, 5.321, 19.898], [10.396, 10.444, 21.97], [8.438, 8.041, 18.292], [3.28, 10.485, 19.796], [10.39, 3.759, 23.495], [5.141, 9.324, 21.682], [1.759, 1.268, 19.215], [3.666, 2.324, 16.364], [5.02, 6.398, 19.235], [1.386, 9.414, 15.707], [8.427, 7.058, 16.328], [2.255, 1.101, 15.286], [10.394, 6.57, 23.438], [3.394, 1.319, 23.444], [1.643, 4.073, 21.68], [6.863, 9.559, 17.867], [3.684, 9.318, 18.211], [8.645, 9.328, 21.678], [1.645, 1.346, 21.49], [8.646, 6.599, 21.483], [8.643, 2.606, 23.064], [10.394, 9.011, 23.495], [8.619, 1.405, 19.338], [6.89, 3.757, 23.491], [5.139, 1.345, 21.484], [6.894, 1.318, 23.434], [8.46, 5.139, 18.946], [10.1, 9.171, 18.386], [5.143, 6.596, 21.486], [0.569, 2.642, 18.241], [5.141, 2.607, 23.065], [8.642, 4.076, 21.676], [8.648, 1.348, 21.482], [10.392, 5.193, 21.969], [1.645, 6.595, 21.486], [6.893, 10.441, 21.969], [1.192, 8.337, 13.952], [3.393, 3.76, 23.497], [4.492, 6.131, 14.836], [6.892, 5.193, 21.969], [3.393, 10.442, 21.975], [10.348, 5.242, 19.789], [7.171, 8.623, 16.097], [7.018, 0.287, 19.692], [4.438, 5.662, 17.412], [0.556, 7.986, 19.49], [1.646, 9.322, 21.678], [8.644, 7.86, 23.066], [5.536, 8.333, 18.747], [3.392, 6.568, 23.441], [10.393, 1.318, 23.441], [5.14, 4.074, 21.675], [3.415, 5.252, 19.903], [6.893, 9.009, 23.494], [5.088, 10.421, 17.195], [2.559, 3.882, 16.026], [1.65, 10.232, 17.735], [8.66, 0.21, 17.708], [8.674, 3.597, 13.972], [2.906, 6.126, 16.041], [5.185, 8.452, 14.899], [0.081, 2.881, 15.229], [5.857, 5.143, 16.0], [8.06, 10.262, 14.567], [7.635, 6.942, 13.059], [8.108, 3.215, 18.809], [5.214, 2.597, 19.62], [9.469, 5.262, 17.104], [3.027, 8.297, 16.3], [1.606, 5.716, 17.522], [7.461, 5.622, 14.949], [6.657, 8.924, 13.236], [0.054, 9.881, 12.678]]}, "structure_after_r2SCAN": {"cell_angstrom": [10.5, 10.5, 29.0], "elements": "O O O O O O O O O Si O O Si Si O Si Si Si O O O O O O O Si O O O O O Si O O O O O O O O O O Si Si Si O Si O O O Si O O O Si Si O O Si Si Si O Si O Si Si O O Si O Si Si O Hf O O Hf Hf Hf O O Hf Hf O O O O Hf O O O O Hf Hf Hf Hf Hf O O O O Hf Hf O O O Hf O Hf O O O Hf Hf O O Hf O O Hf O Hf O O O Hf Hf O O O O O O Hf O O O O O O O O O O Na Sn Na O Sn Na Na O Na O O O O O Na", "tags": "011011101101010001010010001001110010000111001101111111010001000001001111211122121221111211221111112221122222122211212222221212211111221222121111111111111111111", "positions_angstrom": [[2.528, 2.356, 8.041], [2.594, 8.633, 10.899], [0.714, 1.573, 13.022], [9.384, 2.866, 5.768], [3.022, 2.398, 12.322], [0.815, 4.043, 12.09], [9.74, -0.091, 14.53], [5.701, 1.542, 8.426], [5.358, 2.238, 11.08], [1.517, 7.629, 10.21], [9.777, 0.232, 6.038], [1.37, 6.189, 10.867], [1.121, 2.605, 8.815], [0.108, 1.28, 14.507], [4.651, 5.591, 5.498], [5.046, 5.304, 8.653], [5.757, 1.38, 6.814], [10.37, 9.922, 9.771], [10.267, 6.33, 7.854], [8.561, 2.282, 12.481], [6.161, 8.542, 8.156], [0.676, 4.146, 8.658], [4.796, 0.225, 12.611], [8.3, 8.687, 6.486], [2.06, 7.514, 8.639], [2.782, 2.344, 6.422], [3.428, 0.677, 10.47], [6.246, 7.569, 5.713], [6.214, 5.723, 7.621], [0.08, 8.422, 10.443], [1.381, 10.272, 9.257], [0.103, 5.319, 11.417], [2.756, 3.814, 5.735], [6.211, 10.37, 6.339], [7.669, 2.086, 9.981], [10.495, 1.789, 7.974], [9.468, 9.701, 8.492], [2.093, 6.323, 6.329], [4.251, 1.66, 6.2], [3.895, 9.259, 8.775], [1.197, 2.222, 10.378], [5.566, 8.878, 10.751], [6.706, 8.83, 6.659], [8.045, 3.649, 6.355], [2.847, 9.866, 9.83], [4.491, 2.736, 16.195], [3.29, 5.213, 6.317], [9.63, 0.392, 10.808], [9.324, 8.306, 16.452], [4.796, 6.686, 9.515], [4.146, 1.402, 11.698], [5.705, 4.054, 9.432], [7.323, 0.031, 11.734], [9.803, 6.112, 12.56], [1.117, 7.121, 7.368], [8.281, 1.303, 11.313], [1.428, 1.684, 5.774], [7.371, 4.934, 5.526], [9.78, 4.975, 8.62], [1.42, 2.556, 11.96], [6.162, 5.963, 6.016], [6.855, 2.518, 6.378], [9.676, 9.382, 6.922], [8.59, 4.231, 7.795], [10.389, 1.69, 6.342], [5.105, 8.301, 9.324], [3.717, 4.89, 7.847], [0.492, 8.458, 6.676], [6.004, 9.668, 12.128], [9.489, 5.174, 10.211], [6.13, 2.492, 9.683], [-0.444, 6.527, 14.14], [2.264, 8.529, 23.593], [0.532, 5.895, 19.53], [9.274, -0.134, 19.817], [2.168, 7.138, 19.244], [0.516, 2.128, 23.163], [0.516, 7.377, 23.16], [-0.32, 3.588, 16.912], [5.767, 6.088, 23.529], [2.315, 1.731, 18.465], [2.265, 4.713, 22.062], [4.016, 7.376, 23.161], [0.386, 5.427, 14.97], [6.104, 5.429, 17.537], [8.531, 6.644, 14.624], [5.591, 4.841, 19.956], [9.269, 9.964, 22.062], [7.438, 7.58, 18.303], [2.154, 9.987, 19.908], [9.263, 3.279, 23.586], [4.014, 8.844, 21.773], [0.7, 0.826, 19.325], [2.791, 1.821, 16.597], [3.907, 5.942, 19.402], [0.46, 9.148, 15.759], [7.438, 6.551, 16.365], [1.424, 0.686, 15.413], [9.266, 6.089, 23.529], [2.267, 0.839, 23.535], [0.516, 3.592, 21.771], [5.764, 9.068, 17.904], [2.604, 8.837, 18.332], [7.518, 8.847, 21.769], [0.518, 0.866, 21.581], [7.519, 6.118, 21.575], [7.516, 2.126, 23.156], [9.266, 8.531, 23.587], [7.48, 0.895, 19.431], [5.763, 3.277, 23.582], [4.012, 0.864, 21.575], [5.767, 0.837, 23.526], [7.395, 4.629, 18.998], [9.037, 8.787, 18.373], [4.016, 6.115, 21.577], [-0.416, 2.21, 18.307], [4.014, 2.127, 23.156], [7.515, 3.596, 21.768], [7.521, 0.868, 21.573], [9.265, 4.712, 22.061], [0.518, 6.114, 21.577], [5.766, 9.961, 22.06], [0.348, 7.945, 14.115], [2.266, 3.28, 23.588], [3.534, 5.71, 14.952], [5.765, 4.713, 22.06], [2.266, 9.962, 22.066], [9.258, 4.803, 19.878], [6.142, 8.111, 16.141], [5.924, -0.268, 19.773], [3.483, 5.226, 17.535], [-0.451, 7.568, 19.386], [0.518, 8.841, 21.769], [7.517, 7.379, 23.157], [4.465, 7.838, 18.782], [2.265, 6.088, 23.532], [9.266, 0.838, 23.532], [4.013, 3.594, 21.766], [2.307, 4.763, 19.99], [5.766, 8.529, 23.586], [4.0, 10.016, 17.308], [1.698, 3.399, 16.242], [0.615, 9.85, 17.8], [7.521, -0.219, 17.73], [7.994, 3.521, 14.166], [1.987, 5.717, 16.195], [4.467, 7.904, 14.633], [-0.682, 2.487, 15.231], [4.869, 4.684, 16.09], [7.551, 9.664, 15.088], [6.891, 6.487, 13.072], [7.032, 2.713, 18.907], [4.104, 2.313, 19.795], [8.514, 4.753, 17.152], [1.941, 7.857, 16.471], [0.614, 5.299, 17.604], [6.416, 5.247, 14.979], [6.294, 8.642, 13.291], [-0.907, 9.185, 12.587]]}, "run_times": ["melt and quench of 2 cells with the learned potential PET-MAD, 64 runs (159 atoms): 3,221 to 5,228 s each on 4 vCPUs (AMD EPYC, Intel Xeon).", "r²SCAN relaxation, 124 runs (159 atoms): 97 to 925 s each on 16 vCPUs (AMD EPYC, Intel Xeon).", "HSE06 single point, 4 runs (159 atoms): 355 to 766 s each on 16 vCPUs (AMD EPYC, Intel Xeon)."]}